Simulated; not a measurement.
{"formula": "Sr2Rh2Sb", "space_group": "C2/c", "property": "plasma frequency and Fermi velocity", "method": {"name": "r²SCAN", "program": "The DFT code and BoltzTraP2 26.3.1", "known_error": "In our tests on 28 metals, its plasma frequencies missed the measured ones by 13% in the median and were mostly too high, most of all in the magnets Fe and FeSn, at 1.7 and 2.6 times the measured."}, "notes": ["BoltzTraP2 interpolated the bands from 14573 irreducible k-points. The sums over the Fermi surface are at 300 K, without spin–orbit coupling. The plasma frequency is Drude's, unscreened. All electrons are taken to have one mean free path λ, which isn't calculated. Correlations that make electrons heavier are left out."], "values": {"plasma_frequency_eV": 1.84, "rms_fermi_velocity_1e5_m_per_s": 3.91, "resistivity_times_mean_free_path_1e-16_ohm_m2": 61.9, "lowest_plasma_frequency_eV": 1.28, "highest_plasma_frequency_eV": 2.54, "resistivity_times_mean_free_path_along_best_axis_1e-16_ohm_m2": 37.1, "resistivity_times_mean_free_path_along_worst_axis_1e-16_ohm_m2": 96.7}, "structure": {"cell": {"a": 10.172, "b": 6.011, "c": 8.126, "beta": 102.25}, "sites": [["Sr", "8f", 0.1475, 0.1366, 0.1459], ["Rh", "8f", 0.1327, 0.3628, 0.5008], ["Sb", "4e", 0, 0.6123, 0.25]], "relaxed_in": "r²SCAN", "starting_structure": "a calculated one from the Alexandria database"}, "ground_state": {"method": "r²SCAN", "program": "dft", "energy_above_hull_meV_per_atom": 43, "magnetic_order": "none"}, "notes_on_the_results": {"notes": ["The plasma frequency is 2.54 eV at 18° from [10−1], 1.47 at 5° from [101] and 1.28 along b, with a root mean square of 1.84. On their own k-mesh, these sums have 0.21 states per eV and atom at the Fermi level.", "The resistivity times λ is 37.1 × 10⁻¹⁶ Ω m² at 19° from [10−1], 89.7 at 6° from [101] and 96.7 along b, with a harmonic mean of 61.9."]}, "run_times": {"this_property": ["r²SCAN single point with band energies, 25 runs (10 atoms, 192 k-points): from 10 s (bands at 88 k-points) to 55 s (bands at 1,325 k-points) on 16 vCPUs (AMD EPYC), summing to 16 min.", "BoltzTraP2, band interpolation and Boltzmann transport, 4 runs (10 atoms): from 4 s (5 bands, 88 irreducible k-points) to 22 s (6 bands, 1,783 irreducible k-points) on 4 vCPUs (Intel Xeon), summing to 41 s.", "BoltzTraP2, band interpolation and Boltzmann transport, 2 runs (10 atoms, 6 bands): 52 s (4,991 irreducible k-points) and 12 min (14,573 irreducible k-points) on 32 vCPUs (Intel Xeon).", "Together these used 11 vCPU-hours."]}}